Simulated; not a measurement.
{"material": "amorphous Al₀.₉Zn₀.₁O₁.₄₅ on 4H-SiC", "family": "amorphous insulators on GaN and silicon carbide", "design": {"channel": "4H-SiC", "host": "Al", "guest": "Zn", "share": 0.1, "nitrogen": 0}, "what": "one cell of amorphous Al₀.₉Zn₀.₁O₁.₄₅", "formula": "Al46Zn5O74", "method": "Quenched from the melt with the learned potential PET-MAD, which also gave the vibrations, and relaxed with its cell in r²SCAN (our DFT code). The gap with vibrations is from one snapshot, so its difference from the gap at rest is noisy. A gap is at Γ. It passes over one filled level for every 20 anions, and up to as many empty ones that are spread over fewer than ten atoms. Our DFT code is version 0.2.0, and VASP is version 6.6.1, in our patched build r10. PET-MAD gives forces in two ways, as the gradient of its energy and by a quicker direct prediction, which needn't agree with it. This cell was quenched with the gradient, and the glasses in the method's own check against measurements with the direct forces. The optical permittivity is from r²SCAN in VASP.", "check_against_measurements": {"summary": "Barriers for holes were compared with 18 photoemission values from three groups, mostly of simple oxides on GaN. A change of insulator within one group's values was 0.63 eV off, against 1.03 eV for predicting no change, but among the metal oxides alone it was hardly better than predicting no change. Barriers for electrons failed the same check (1.6 eV off, no better than no change), and oxynitrides, the interface's own dipole and the other properties are unchecked.", "properties": {"barrier for holes": {"bar": "missed, with an error in a change of 0.63 eV, where 0.5 was allowed and predicting no change gives 1.03", "least_change_taken_as_resolved": "0.65 eV"}}, "failed": {"barrier for electrons": "an error in a change of 1.63 eV, against a bar of 0.50 and 1.60 for predicting no change"}}, "known_limit": "Against 12 measured cases on GaN and SiC, ten of this method's conduction edges were within about 0.8 eV, as often high as low. MgO's was about 3 eV too low, and that of an oxide of Al and Ti 1.5 eV too high. So a change in the barrier for electrons between insulators was no better than predicting none.", "caveats": ["By our own rule, a cell is partly crystallised if its cations' strongest Bragg peak is over half a perfect crystal's. Glassy ones have 0.15 to 0.4 of it, and some lie between.", "The hybrid's gaps of these glasses can miss those of real films by about 2 eV either way. Silica's is 9.9 eV against a measured 8.9 (Afanas'ev and Stesmans, 2000), and MgO's barriers on GaN are 2.3 eV for holes and 0.1 for electrons, against a measured 1.2 and 2.8 (Supardan and colleagues, 2019)."], "quench_ps": 13.8, "partly_crystallised": false, "density_g_cm3": 3.326, "optical_permittivity_zz": 2.843, "gap_ev": {"r2scan": 4.105, "hse06": 5.272, "dielectric_dependent_pbe0": 7.055, "dielectric_dependent_pbe0_with_vibrations": 6.667}, "cations": {"Al": {"anions_around": 4.609, "median_bond_angstrom": 1.808}, "Zn": {"anions_around": 3.8, "median_bond_angstrom": 1.978}}, "largest_force_left_ev_angstrom": 0.055, "structure_from_learned_potential": {"lattice_angstrom": [[11.156, 0.0, 0.0], [0.0, 11.156, 0.0], [0.0, 0.0, 11.156]], "sites_fractional": [["Al", 0.9359, 0.1251, 0.4422], ["O", 0.8468, 0.6554, 0.7266], ["O", 0.0278, 0.2542, 0.0209], ["O", 0.6706, 0.8189, 0.3613], ["Al", 0.3883, 0.9801, 0.776], ["O", 0.4327, 0.0792, 0.1912], ["O", 0.8078, 0.4538, 0.5153], ["Al", 0.4691, 0.2064, 0.9006], ["Zn", 0.863, 0.4785, 0.7137], ["Zn", 0.5344, 0.3451, 0.6593], ["Al", 0.7014, 0.7847, 0.5147], ["O", 0.1948, 0.0627, 0.9849], ["O", 0.7126, 0.0885, 0.7787], ["Al", 0.8213, 0.3054, 0.5542], ["O", 0.3036, 0.8883, 0.8741], ["Al", 0.2022, 0.2186, 0.3798], ["O", 0.9779, 0.6302, 0.1134], ["O", 0.0651, 0.876, 0.1093], ["O", 0.3669, 0.134, 0.8105], ["O", 0.682, 0.9575, 0.5412], ["O", 0.6258, 0.6823, 0.1247], ["Al", 0.0691, 0.5315, 0.5197], ["O", 0.2777, 0.8273, 0.3734], ["Al", 0.5775, 0.0859, 0.1323], ["O", 0.6903, 0.6218, 0.8903], ["Al", 0.9474, 0.7479, 0.6517], ["O", 0.7883, 0.2599, 0.9623], ["O", 0.4693, 0.7206, 0.9656], ["Al", 0.8239, 0.9986, 0.1992], ["O", 0.391, 0.994, 0.6156], ["Al", 0.0539, 0.3826, 0.929], ["Al", 0.8962, 0.1441, 0.0024], ["O", 0.8632, 0.7911, 0.5241], ["Al", 0.0571, 0.2864, 0.651], ["Al", 0.1535, 0.8242, 0.2474], ["O", 0.6316, 0.7796, 0.6598], ["Al", 0.3704, 0.9585, 0.2788], ["Al", 0.6561, 0.9968, 0.9205], ["O", 0.2946, 0.0917, 0.3994], ["O", 0.3114, 0.3727, 0.734], ["Al", 0.8982, 0.9204, 0.8683], ["Al", 0.1118, 0.1288, 0.8709], ["Al", 0.576, 0.5907, 0.9909], ["O", 0.2294, 0.5321, 0.5491], ["O", 0.3866, 0.2722, 0.0139], ["Al", 0.7191, 0.516, 0.4087], ["O", 0.5826, 0.1334, 0.9772], ["Al", 0.2, 0.9047, 0.022], ["O", 0.0278, 0.9949, 0.5129], ["Al", 0.4503, 0.4359, 0.3474], ["O", 0.9126, 0.1289, 0.1612], ["O", 0.2957, 0.6327, 0.7773], ["O", 0.0212, 0.5137, 0.3772], ["O", 0.0304, 0.7954, 0.3323], ["Zn", 0.2924, 0.1457, 0.1066], ["O", 0.6078, 0.3994, 0.3644], ["Al", 0.3106, 0.3941, 0.5597], ["O", 0.5383, 0.9529, 0.8057], ["Al", 0.1031, 0.9567, 0.6461], ["O", 0.1903, 0.2682, 0.5651], ["O", 0.6231, 0.4419, 0.0554], ["O", 0.8757, 0.0014, 0.3542], ["Al", 0.7141, 0.7253, 0.7791], ["O", 0.1889, 0.2368, 0.2133], ["Al", 0.2361, 0.6789, 0.6296], ["O", 0.7947, 0.5903, 0.2887], ["Al", 0.5255, 0.801, 0.0894], ["Al", 0.0155, 0.2545, 0.1919], ["O", 0.917, 0.7821, 0.9438], ["O", 0.0709, 0.6673, 0.607], ["O", 0.5625, 0.3005, 0.8181], ["O", 0.6408, 0.6299, 0.4885], ["O", 0.3147, 0.3554, 0.3947], ["O", 0.7541, 0.3283, 0.697], ["O", 0.4348, 0.5007, 0.9429], ["O", 0.2044, 0.7285, 0.9951], ["O", 0.8244, 0.8348, 0.1803], ["O", 0.4631, 0.4641, 0.5569], ["O", 0.4078, 0.4359, 0.1955], ["O", 0.7924, 0.2209, 0.423], ["O", 0.4427, 0.8114, 0.2187], ["Zn", 0.2398, 0.4065, 0.2202], ["Al", 0.9509, 0.8833, 0.4251], ["O", 0.1785, 0.4851, 0.9473], ["Al", 0.3508, 0.7062, 0.2904], ["Al", 0.4868, 0.6158, 0.5159], ["Al", 0.4274, 0.1012, 0.4911], ["O", 0.6742, 0.0285, 0.2478], ["O", 0.4645, 0.9453, 0.415], ["O", 0.9286, 0.4639, 0.8825], ["Al", 0.3273, 0.7341, 0.8969], ["Al", 0.9507, 0.5162, 0.238], ["O", 0.8768, 0.3753, 0.1836], ["O", 0.8004, 0.009, 0.0081], ["O", 0.5655, 0.1428, 0.4222], ["O", 0.2189, 0.6696, 0.2124], ["O", 0.9701, 0.0636, 0.8817], ["O", 0.4304, 0.5945, 0.3665], ["O", 0.0386, 0.2168, 0.3606], ["O", 0.7506, 0.8779, 0.8178], ["O", 0.9401, 0.2042, 0.5885], ["Al", 0.7108, 0.2395, 0.8219], ["Al", 0.6577, 0.2418, 0.3422], ["O", 0.0966, 0.2781, 0.8073], ["O", 0.0945, 0.4578, 0.1579], ["Al", 0.6239, 0.9795, 0.393], ["O", 0.5852, 0.9344, 0.0514], ["Al", 0.3446, 0.8704, 0.5185], ["O", 0.9891, 0.8796, 0.732], ["Al", 0.6566, 0.9523, 0.697], ["Al", 0.7416, 0.3392, 0.0977], ["Al", 0.3049, 0.4853, 0.8471], ["Al", 0.468, 0.3963, 0.0593], ["O", 0.3896, 0.7241, 0.5693], ["O", 0.255, 0.9296, 0.1732], ["O", 0.2137, 0.846, 0.6168], ["O", 0.647, 0.2399, 0.1827], ["O", 0.4096, 0.2318, 0.5872], ["Al", 0.945, 0.7834, 0.097], ["O", 0.0116, 0.4322, 0.6299], ["Al", 0.143, 0.5987, 0.0809], ["O", 0.1664, 0.0835, 0.7207], ["Al", 0.7246, 0.7272, 0.2421], ["Al", 0.2868, 0.207, 0.6928], ["Zn", 0.8757, 0.6151, 0.9281]]}, "structure_after_r2scan": {"lattice_angstrom": [[11.196, -0.191, -0.221], [-0.191, 11.085, -0.099], [-0.221, -0.099, 11.078]], "sites_fractional": [["Al", 0.9348, 0.1213, 0.4459], ["O", 0.8506, 0.6452, 0.7252], ["O", 0.0266, 0.2414, 0.0238], ["O", 0.6729, 0.8231, 0.3566], ["Al", 0.3973, 0.9812, 0.7771], ["O", 0.4299, 0.0898, 0.1992], ["O", 0.8217, 0.4641, 0.5023], ["Al", 0.4722, 0.2249, 0.9003], ["Zn", 0.8873, 0.4736, 0.7289], ["Zn", 0.5526, 0.3531, 0.6525], ["Al", 0.7024, 0.7749, 0.5071], ["O", 0.1949, 0.067, 0.9842], ["O", 0.7129, 0.0965, 0.7887], ["Al", 0.8499, 0.3195, 0.5521], ["O", 0.3072, 0.8955, 0.8706], ["Al", 0.2046, 0.2187, 0.3849], ["O", 0.9778, 0.6353, 0.1102], ["O", 0.0634, 0.8807, 0.1067], ["O", 0.3777, 0.1349, 0.809], ["O", 0.6751, 0.9386, 0.5493], ["O", 0.6183, 0.6846, 0.1252], ["Al", 0.0682, 0.5147, 0.5132], ["O", 0.273, 0.829, 0.3721], ["Al", 0.5696, 0.0922, 0.1366], ["O", 0.687, 0.6231, 0.8882], ["Al", 0.9497, 0.736, 0.6457], ["O", 0.7883, 0.2619, 0.9659], ["O", 0.4623, 0.7217, 0.9649], ["Al", 0.8102, 0.9968, 0.2002], ["O", 0.3852, 0.0011, 0.6168], ["Al", 0.0593, 0.3876, 0.9572], ["Al", 0.8864, 0.1372, 0.0049], ["O", 0.8639, 0.7845, 0.5195], ["Al", 0.0664, 0.2636, 0.6601], ["Al", 0.1526, 0.8261, 0.2448], ["O", 0.6156, 0.7192, 0.639], ["Al", 0.369, 0.9644, 0.2817], ["Al", 0.6412, 0.0087, 0.9297], ["O", 0.298, 0.0927, 0.3969], ["O", 0.3142, 0.3689, 0.7374], ["Al", 0.9036, 0.9074, 0.8496], ["Al", 0.099, 0.1401, 0.8855], ["Al", 0.5735, 0.5939, 0.9881], ["O", 0.2263, 0.5228, 0.5544], ["O", 0.386, 0.2787, 0.0149], ["Al", 0.7243, 0.511, 0.3947], ["O", 0.5729, 0.1418, 0.9815], ["Al", 0.1962, 0.9106, 0.0209], ["O", 0.032, 0.9902, 0.5115], ["Al", 0.4492, 0.4447, 0.3565], ["O", 0.9092, 0.1211, 0.1651], ["O", 0.2933, 0.6336, 0.7759], ["O", 0.0429, 0.4996, 0.3595], ["O", 0.0264, 0.7967, 0.3232], ["Zn", 0.2917, 0.1569, 0.1114], ["O", 0.604, 0.3946, 0.3666], ["Al", 0.3174, 0.3946, 0.5652], ["O", 0.5473, 0.944, 0.8001], ["Al", 0.1076, 0.9568, 0.6474], ["O", 0.1947, 0.2611, 0.5651], ["O", 0.6221, 0.4441, 0.063], ["O", 0.8661, 0.9969, 0.3596], ["Al", 0.7132, 0.7097, 0.7634], ["O", 0.1847, 0.2442, 0.2178], ["Al", 0.2359, 0.6749, 0.6258], ["O", 0.8015, 0.5866, 0.2758], ["Al", 0.5177, 0.8023, 0.094], ["Al", 0.0135, 0.2445, 0.1989], ["O", 0.9034, 0.7847, 0.9447], ["O", 0.0677, 0.6533, 0.6003], ["O", 0.573, 0.3089, 0.8153], ["O", 0.6426, 0.627, 0.4505], ["O", 0.3152, 0.3582, 0.3992], ["O", 0.7659, 0.3336, 0.691], ["O", 0.4384, 0.4996, 0.9435], ["O", 0.1974, 0.7399, 0.9866], ["O", 0.8189, 0.8341, 0.1786], ["O", 0.4696, 0.4734, 0.5639], ["O", 0.3985, 0.4469, 0.2023], ["O", 0.8028, 0.2285, 0.4216], ["O", 0.4395, 0.8136, 0.2231], ["Zn", 0.2258, 0.4211, 0.2322], ["Al", 0.9495, 0.8795, 0.4208], ["O", 0.1865, 0.4946, 0.9444], ["Al", 0.3491, 0.7072, 0.2947], ["Al", 0.5034, 0.6305, 0.5323], ["Al", 0.4325, 0.104, 0.4924], ["O", 0.6655, 0.0302, 0.2522], ["O", 0.4636, 0.9469, 0.4197], ["O", 0.9366, 0.4674, 0.8978], ["Al", 0.3218, 0.7414, 0.8938], ["Al", 0.9529, 0.5154, 0.2271], ["O", 0.8793, 0.3702, 0.1835], ["O", 0.7797, 0.0114, 0.0166], ["O", 0.5774, 0.1401, 0.4375], ["O", 0.2171, 0.6695, 0.2064], ["O", 0.9601, 0.0557, 0.885], ["O", 0.4241, 0.6013, 0.3793], ["O", 0.0408, 0.2087, 0.365], ["O", 0.7622, 0.8663, 0.7765], ["O", 0.9386, 0.1886, 0.5958], ["Al", 0.7191, 0.2522, 0.8184], ["Al", 0.661, 0.2404, 0.349], ["O", 0.0892, 0.2871, 0.8199], ["O", 0.0885, 0.4566, 0.1287], ["Al", 0.6235, 0.9763, 0.3971], ["O", 0.5652, 0.9411, 0.0521], ["Al", 0.3399, 0.8706, 0.5203], ["O", 0.0014, 0.8684, 0.73], ["Al", 0.6675, 0.9691, 0.701], ["Al", 0.7384, 0.3388, 0.1005], ["Al", 0.3065, 0.4872, 0.8458], ["Al", 0.4637, 0.4059, 0.0712], ["O", 0.3849, 0.7267, 0.5707], ["O", 0.2555, 0.9315, 0.1723], ["O", 0.2109, 0.8438, 0.6159], ["O", 0.649, 0.2403, 0.1878], ["O", 0.4166, 0.2374, 0.587], ["Al", 0.94, 0.7886, 0.0993], ["O", 0.005, 0.4051, 0.6148], ["Al", 0.1424, 0.6068, 0.0682], ["O", 0.1555, 0.0975, 0.7238], ["Al", 0.7235, 0.7234, 0.2434], ["Al", 0.2963, 0.2032, 0.6906], ["Zn", 0.8666, 0.6129, 0.9357]]}, "run_times": ["r²SCAN and HSE06 on the channel's crystal in our DFT code (8 atoms): 8 s on 16 vCPUs (Intel Xeon).", "melt and quench of the insulator on the channel with PET-MAD, 10 runs (300 atoms): 976 to 2,185 s each on 16 vCPUs (AMD EPYC).", "r²SCAN relaxation of the stack in our DFT code, 10 runs (396 atoms): 149 to 284 s each on 16 vCPUs (AMD EPYC, Intel Xeon).", "melt, quench and vibrations of the glass with PET-MAD, on its energy's gradient, 6 runs (125 atoms): 4,056 to 4,345 s each on 4 vCPUs (AMD EPYC).", "r²SCAN relaxation of the glass in our DFT code, 6 runs (125 atoms): 143 to 353 s each on 16 vCPUs (AMD EPYC, Intel Xeon).", "levels of the glass in our DFT code, once with HSE06 and twice with dielectric-dependent PBE0, 6 runs (125 atoms): 136 to 232 s each on 16 vCPUs (AMD EPYC, Intel Xeon)."]}